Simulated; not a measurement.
{"material": "ZrCo3B2", "space_group": "R-3m (166)", "method": "Plane-wave PAW DFT in our DFT code, on a perfect, fully ordered crystal, which may really be disordered, or stable only at another pressure or temperature. The main method, r²SCAN, relaxed it at 0 K within its space group, and searched its primitive cell for a lower electronic or magnetic state. Its Fermi surface is in r²SCAN, PBEsol, LAK (the meta-GGA of Lebeda, Aschebrock and Kümmel), HSE06 and r²SCAN with spin–orbit coupling, all from that structure and any moments, with no further search. Spin–orbit coupling is left out unless it's named. The interpolated bands were cut into sheets at a row of energies, for a thermal mean at 295 K, and Chambers's formula was summed over the electrons' semiclassical orbits on them, without magnetic breakdown. Except in any section on phonons, the scattering isn't calculated. Every state is assumed to have either the same mean free path λ or the same relaxation time, whose size then cancels from the weak-field Hall coefficient. In PBEsol and r²SCAN with spin–orbit coupling the sheets are the program's coarser ones, since the run with the usual ones failed. The Hall tensors for assumed scattering in PBEsol and r²SCAN with spin–orbit coupling, at 295 K, and any bands' parts of them, come instead from further runs, in which our own code summed the weak-field limit of Chambers's formula over the sheets' triangles, with no orbits. Those sheets were cut at the usual accuracy, though in r²SCAN with spin–orbit coupling without the program's optional refinement.", "definitions": "The Hall tensor R is that of E = (R B) × J, and is negative for electrons. Its mean is a third of its trace. The Hall density is 1/|eR|, from that mean, and counts the carriers only for a single round pocket. ρλ is the resistivity times an equal path, and its mean is that of the mean conductivity. The Hall mobility is the size of the mean R over the mean resistivity, so in an anisotropic metal it mixes directions. It's left out where the anisotropy is extreme, or puts it above the mobility for every choice of axes. The ballistic conductance is per area of the named plane. x lies along a, y in the plane of a and b, and z at right angles to both.", "tests": "Our tests, as shares of a Hall tensor's largest component (or of 0.5e-10 m³/C, if that is more), for assumed scattering: in the main method, finer meshes and sheets moved about 4,000 metals' tensors at 0 K by a median 0.3%, about one in 100 by over 10%, and the worst by 56%. Our own sum over the triangles stands in for the orbits where the usual sheets failed, where ρλ differs over tenfold between directions, or where the tensors at 0 and 295 K lie very far apart. In PBEsol, VASP with BoltzTraP2 repeated 131 cells of up to 8 atoms within a median 2.5% for equal paths and 5% for equal times, though a tenth were over about 20% off, and the worst 73%. The finer settings moved the mean transverse magnetoresistance at 100 T nm by a median 0.3% of itself and up to 20%, where it's over 0.001%. HSE06's k-mesh is twice as coarse as the others', and neither it nor the phonons' meshes were tested.", "lab_check": "Our Hall coefficients missed their lab check, which was fixed beforehand for equal paths. In 15 nonmagnetic compounds at room temperature, two of them silicides and none an aluminide, the main method's differed from the measured ones by a median 59%, with one sign wrong, and 5 of 14 elements' signs were wrong too. For equal times the compounds' differed by 57%, with no sign wrong. With the phonons' own scattering they differed by 39%, with no sign wrong, in the 14 that gave a value. Most of the measurements are of films or were read off figures, and three doubtful ones were left out. Other studies of three of our worst misses, which we looked for only afterwards, differ from those used by up to tenfold and lie nearer to ours, so these figures may overstate our errors up to twofold.", "doubts": ["Some of these results are doubtful; see the notes after them."], "with_the_phonons'_scattering": "Its phonons weren't calculated, so its stability is unchecked too.", "Hall_coefficient_at_295_K_for_assumed_scattering_1e-10_m3_C": {"r²SCAN": {"equal_mean_free_paths": {"field along a": 3.9, "field along c": -3.93, "mean": 1.29}, "equal_relaxation_times": {"field along a": 3.61, "field along c": -2.99, "mean": 1.41}}, "PBEsol": {"equal_mean_free_paths": {"field along a": 3.75, "field along c": -2.48, "mean": 1.67}, "equal_relaxation_times": {"field along a": 3.94, "field along c": -3.37, "mean": 1.5}}, "LAK": {"equal_mean_free_paths": {"field along a": 3.81, "field along c": -3.38, "mean": 1.42}, "equal_relaxation_times": {"field along a": 3.56, "field along c": -1.9, "mean": 1.74}}, "HSE06": {"equal_mean_free_paths": {"field along a": 3.38, "field along c": -0.884, "mean": 1.96}, "equal_relaxation_times": {"field along a": 3.31, "field along c": -1.51, "mean": 1.7}}, "r²SCAN with spin–orbit coupling": {"equal_mean_free_paths": {"field along a": 3.98, "field along c": -3.9, "mean": 1.35}, "equal_relaxation_times": {"field along a": 3.62, "field along c": -3.01, "mean": 1.41}}}, "its_mean_for_equal_paths": {"sign": "All 5 methods with a value have it positive, though they share that assumption.", "range_across_methods_1e-10_m3_C": 0.67, "as_percent_of_their_mean_size": 44.0}, "from_that_mean": {"r²SCAN": {"sign": "as of holes", "Hall_density_1e22_per_cm3": 4.82, "Hall_density_per_atom": 0.484, "Hall_mobility_for_each_nm_of_path_cm2_V_s": 0.749}, "PBEsol": {"sign": "as of holes", "Hall_density_1e22_per_cm3": 3.73, "Hall_density_per_atom": 0.374, "Hall_mobility_for_each_nm_of_path_cm2_V_s": 0.957}, "LAK": {"sign": "as of holes", "Hall_density_1e22_per_cm3": 4.41, "Hall_density_per_atom": 0.443, "Hall_mobility_for_each_nm_of_path_cm2_V_s": 0.815}, "HSE06": {"sign": "as of holes", "Hall_density_1e22_per_cm3": 3.18, "Hall_density_per_atom": 0.319, "Hall_mobility_for_each_nm_of_path_cm2_V_s": 1.12}, "r²SCAN with spin–orbit coupling": {"sign": "as of holes", "Hall_density_1e22_per_cm3": 4.62, "Hall_density_per_atom": 0.464, "Hall_mobility_for_each_nm_of_path_cm2_V_s": 0.777}}, "by_band_in_r²SCAN_for_equal_paths": {"about": "The bands near the Fermi level, upwards in energy, but for those with next to no part. Two that a screw axis sticks together on a face of the zone count as one.", "bands": [{"percent_of_the_conductivity": 0.9, "part_of_the_mean_Hall_coefficient_1e-10_m3_C": 0.416}, {"percent_of_the_conductivity": 2.1, "part_of_the_mean_Hall_coefficient_1e-10_m3_C": 0.62}, {"percent_of_the_conductivity": 31.0, "part_of_the_mean_Hall_coefficient_1e-10_m3_C": 2.24}, {"percent_of_the_conductivity": 47.1, "part_of_the_mean_Hall_coefficient_1e-10_m3_C": 0.828}, {"percent_of_the_conductivity": 18.9, "part_of_the_mean_Hall_coefficient_1e-10_m3_C": -2.75}, {"percent_of_the_conductivity": 0.1, "part_of_the_mean_Hall_coefficient_1e-10_m3_C": -0.058}]}, "magnetoresistance": {"about": "The rise of the resistivity in a field, in % and to no finer than 0.001, for equal paths. It depends only on the field times the path. A mean is over fields and currents along x, y and z. These values have no lab check.", "transverse_mean": {"r²SCAN": {"100 T nm": 1.4, "1000 T nm": 32.0}, "PBEsol": {"100 T nm": 1.7, "1000 T nm": 34.0}, "LAK": {"100 T nm": 1.5, "1000 T nm": 33.0}, "HSE06": {"100 T nm": 1.6, "1000 T nm": 35.0}, "r²SCAN with spin–orbit coupling": {"100 T nm": 1.3, "1000 T nm": 31.0}}, "longitudinal_mean": {"r²SCAN": {"100 T nm": 0.69, "1000 T nm": 11.0}, "PBEsol": {"100 T nm": 0.79, "1000 T nm": 12.0}, "LAK": {"100 T nm": 0.76, "1000 T nm": 12.0}, "HSE06": {"100 T nm": 0.78, "1000 T nm": 13.0}, "r²SCAN with spin–orbit coupling": {"100 T nm": 0.57, "1000 T nm": 11.0}}, "in_r²SCAN_at_100_T_nm": {"field along x": {"current along x": 0.95, "current along y": 1.9, "current along z": 0.82}, "field along y": {"current along x": 1.9, "current along y": 0.94, "current along z": 0.82}, "field along z": {"current along x": 1.6, "current along y": 1.6, "current along z": 0.17}}}, "Fermi_surface": {"r²SCAN": {"rho_lambda_1e-16_ohm_m2": {"along a": 30.9, "along c": 9.19, "mean": 17.3}, "mean_speed_1e5_m_s": 3.56, "ballistic_conductance_1e15_S_m2": {"(0001)": 0.629, "(10-10)": 0.296, "(11-20)": 0.295, "(10-11)": 0.477}}, "PBEsol": {"rho_lambda_1e-16_ohm_m2": {"along a": 29.1, "along c": 9.71, "mean": 17.5}, "mean_speed_1e5_m_s": 3.13, "ballistic_conductance_1e15_S_m2": {"(0001)": 0.598, "(10-10)": 0.3, "(11-20)": 0.3, "(10-11)": 0.47}}, "LAK": {"rho_lambda_1e-16_ohm_m2": {"along a": 32.3, "along c": 9.02, "mean": 17.4}, "mean_speed_1e5_m_s": 3.77, "ballistic_conductance_1e15_S_m2": {"(0001)": 0.638, "(10-10)": 0.288, "(11-20)": 0.286, "(10-11)": 0.476}}, "HSE06": {"rho_lambda_1e-16_ohm_m2": {"along a": 32.6, "along c": 9.06, "mean": 17.5}, "mean_speed_1e5_m_s": 5.21, "ballistic_conductance_1e15_S_m2": {"(0001)": 0.634, "(10-10)": 0.285, "(11-20)": 0.284, "(10-11)": 0.471}}, "r²SCAN with spin–orbit coupling": {"rho_lambda_1e-16_ohm_m2": {"along a": 31.0, "along c": 9.24, "mean": 17.4}, "mean_speed_1e5_m_s": 3.52, "ballistic_conductance_1e15_S_m2": {"(0001)": 0.626, "(10-10)": 0.294, "(11-20)": 0.293, "(10-11)": 0.474}}}, "at_0_K": {"Hall_coefficient_1e-10_m3_C": {"r²SCAN": {"equal_mean_free_paths": {"field along a": 3.94, "field along c": -5.69, "mean": 0.729}, "equal_relaxation_times": {"field along a": 3.56, "field along c": -3.43, "mean": 1.23}}}, "largest_change_of_a_component_with_finer_meshes_and_sheets_in_r²SCAN": {"equal_mean_free_paths": {"1e-10_m3_C": 0.007, "percent_of_the_largest_component": 0.1}, "equal_relaxation_times": {"1e-10_m3_C": 0.042, "percent_of_the_largest_component": 1.2}}}, "copper_calculated_likewise": {"Hall_coefficient_at_295_K_1e-10_m3_C": {"with_the_phonons'_scattering": {"r²SCAN": -0.399, "PBEsol": -0.389, "RPBE": -0.477}, "equal_mean_free_paths": {"r²SCAN": -0.357, "PBEsol": -0.358, "LAK": -0.35, "HSE06": -0.375}, "equal_relaxation_times": {"r²SCAN": -0.452, "PBEsol": -0.453, "LAK": -0.444, "HSE06": -0.472}}, "transverse_magnetoresistance_at_100_T_nm_percent": {"r²SCAN": 0.027, "PBEsol": 0.027, "LAK": 0.027, "HSE06": 0.028}}, "structure_in_r²SCAN": {"conventional_cell": {"lengths_A": [8.3432, 8.3432, 8.9944], "angles_deg": [90.0, 90.0, 120.0]}, "primitive_vectors_A": [[4.1716, 2.4085, 2.9981], [-4.1716, 2.4085, 2.9981], [0.0, -4.8169, 2.9981]], "fractional_sites": [["Zr", 0.0, 0.0, 0.0], ["Zr", 0.3298, 0.3298, 0.3298], ["Zr", 0.6702, 0.6702, 0.6702], ["Co", 0.0, 0.0, 0.5], ["Co", 0.5, 0.0, 0.0], ["Co", 0.0, 0.5, 0.0], ["Co", 0.6933, 0.1955, 0.6933], ["Co", 0.6933, 0.6933, 0.1955], ["Co", 0.1955, 0.6933, 0.6933], ["Co", 0.3067, 0.8045, 0.3067], ["Co", 0.8045, 0.3067, 0.3067], ["Co", 0.3067, 0.3067, 0.8045], ["B", 0.3745, 0.6255, 0.0], ["B", 0.0, 0.3745, 0.6255], ["B", 0.6255, 0.0, 0.3745], ["B", 0.6255, 0.3745, 0.0], ["B", 0.0, 0.6255, 0.3745], ["B", 0.3745, 0.0, 0.6255]]}, "notes_on_the_results": {"doubts": ["In HSE06 the program warned of a possible lower state, with a gap or unpaired spins, though true metals can get that warning too. None was searched for.", "In r²SCAN its bands' parts of the mean Hall coefficient for equal paths nearly cancel, so unequal scattering could change even its sign.", "In r²SCAN its ρλ differs 3.4-fold between directions, so a polycrystal's Hall coefficient can lie far from this mean."]}, "run_times": ["r²SCAN relaxation of the crystal, with a search for lower electronic states, in our DFT code (18 atoms): 362 s on 32 vCPUs (Intel Xeon).", "r²SCAN Fermi sheets at 295 K, with their orbits in a magnetic field, in our DFT code (18 atoms): 349 s on 16 vCPUs (AMD EPYC).", "r²SCAN Fermi sheets at 0 K, with their orbits in a magnetic field, in our DFT code, 2 runs (18 atoms): 60 to 73 s each on 16 vCPUs (AMD EPYC, AMD EPYC 9755).", "PBEsol Fermi sheets at 295 K, with their orbits in a magnetic field, in our DFT code, in which at least one calculation stopped for want of memory: 128 s on 16 vCPUs (AMD EPYC).", "PBEsol Fermi sheets at 295 K, with their orbits in a magnetic field, in our DFT code (18 atoms): 45 s on 16 vCPUs (AMD EPYC).", "LAK Fermi sheets at 295 K, with their orbits in a magnetic field, in our DFT code (18 atoms): 264 s on 16 vCPUs (Intel Xeon).", "HSE06 Fermi sheets at 295 K, with their orbits in a magnetic field, in our DFT code (18 atoms): 325 s on 16 vCPUs (Intel Xeon).", "r²SCAN with spin–orbit coupling Fermi sheets at 295 K, with their orbits in a magnetic field, in our DFT code, in which at least one calculation stopped for want of memory: 429 s on 16 vCPUs (Intel Xeon).", "r²SCAN with spin–orbit coupling Fermi sheets at 295 K, with their orbits in a magnetic field, in our DFT code (18 atoms): 145 s on 16 vCPUs (AMD EPYC 9755).", "PBEsol Fermi sheets at 295 K, for the sum over their triangles, in our DFT code, 2 runs (18 atoms): 71 to 289 s each on 16 vCPUs (AMD EPYC).", "r²SCAN with spin–orbit coupling Fermi sheets at 295 K, for the sum over their triangles, in our DFT code (18 atoms): 117 s on 16 vCPUs (AMD EPYC)."]}